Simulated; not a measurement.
{"formula": "Rb6(AsF6)F6", "space_group": "R-3", "property": "magnetic ground state among collinear orders", "method": {"name": "r²SCAN", "program": "dft", "known_error": "On oxides and halides that come out as metals without a U in our tests, it told rightly whether a magnet has a net moment or is an antiferromagnet in 25 of 44, and gave moments to 32 of 38 that have no magnetic order. Its competing phases and elements may have used any of our builds. Put on one zero, their energies agreed within 0.13 meV per atom in nine of ten, but about one magnetic run in fifty ended in another state."}, "notes": ["The moments are spins alone, and a site's is that within a sphere whose radius is about 0.4 of its atom's shortest bond.", "A label such as F1 counts that element's sites, in the structure's order.", "r²SCAN can give a metal moments that are too large, or that the real one lacks, and can choose the wrong order."], "caution": "Some of these results are doubtful; see the notes after them.", "structure": {"cell": {"a": 10.688, "c": 13.892}, "sites": [["Rb", "18f", 0.0081, 0.2636, 0.7536], ["As", "3a", 0, 0, 0], ["F", "18f", 0.0071, 0.2547, 0.2572], ["F", "18f", 0.0728, 0.1536, 0.0721]], "relaxed_in": "r²SCAN", "starting_structure": "a calculated one from the Alexandria database"}, "values": {"magnetic_order": "ferromagnetic", "kind_of_order_is_decided_in_this_method": false, "net_moment_μB_per_formula_unit": 1.0, "magnetisation_T": 0.025, "site_moments_μB": {"F1": 0.16}, "spin_polarisation_at_fermi_level_percent": -100, "whole_band_gap_of_the_insulating_spin_eV": 5.28, "list_of_orders": [{"order": "parallel spins", "energy_meV_per_magnetic_atom": 0}, {"order": "spins opposed in all of the F1–F1 pairs at 3.63 Å and 1/3 at 4.63 Å (0.2 μB on only 2/3 of the F)", "energy_meV_per_magnetic_atom": 5.6}, {"order": "parallel spins on F1 with the smaller F1 opposed (0.2 μB on only half of the F)", "energy_meV_per_magnetic_atom": 9.0}, {"order": "no moments", "energy_meV_per_magnetic_atom": 19.3}]}, "ground_state": {"method": "r²SCAN", "program": "dft", "energy_above_hull_meV_per_atom": 73}, "notes_on_the_results": {"notes": ["By their coarse meshes of k-points, the list's energies can be several meV off.", "The polarisation is averaged over about 0.1 eV, and is negative since it favours the minority spin.", "The magnetic order is undecided, since the lowest states are too close to rank with confidence. One of them has opposed spins and no net moment, and the values are for another.", "This is the lowest state found from seven collinear starts. The list's distances and energies, per magnetic atom, are from rougher runs with fewer k-points, on the structure relaxed from parallel spins. With the two compared states relaxed and with the full k-points, the best other state lies 1.0 meV per magnetic atom higher. The atoms that count as magnetic here are half of the F.", "The ground state's Fermi level lies about 0.1 eV below a gap of about 4.8 eV, with 1 hole between them for every 19 atoms. It is a half-metal, with its gap in the majority spin. The crystal's carriers and moments are those of holes in its anions' p bands. A functional without exact exchange spreads such holes too far, and so can a hybrid on the same symmetric structure. A real crystal would probably trap them, on single anions or in bonds between two, and not be a magnetic metal."]}}